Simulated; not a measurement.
{"formula": "Er3NiGaS7", "space_group": "P6_3", "property": "lattice thermal conductivity", "of": {"temperature_K": 300}, "method": {"name": "the phonons' Boltzmann equation with three-phonon, four-phonon and isotope scattering but none by spins, and wave-like tunnelling between branches, on forces from r²SCAN", "program": "Our DFT code, phono3py 4.13 and FourPhonon 1.3, with our own scripts for the force constants", "known_error": "In our test of r²SCAN near 300 K on 44 crystals that are bonded in three dimensions, it lay typically 13% above single crystals' measured values and 50% above polycrystals', and one in ten was off by a factor of 2. None of those was a metal or a magnet, or held hydrogen."}, "notes": ["The crystal is taken as perfectly ordered, and any mixing of its elements on one kind of site, as in a solid solution, would usually lower the conductivity, and greatly if their masses differ widely.", "The conductivity is a mean over directions, for the perfect lattice as it is at 0 K, whether or not that survives to this temperature.", "The force constants were fitted to the forces in 58 randomly displaced supercells, with Born charges found by perturbation theory in our DFT code with PBEsol+U, on the crystal as relaxed in that, with a U of 6.2 eV on Ni.", "The forces are those of the antiferromagnetic state that was calculated, at 0 K. Heat that the spins carry is left out, and so is their scattering of phonons. That scattering would lower the lattice's part, above all where the spins are disordered. In our test at 300 K, MnF₂, MnO and MnTe, and NiO and Fe₂O₃ with a U, came out at 0.7 to 1.4 times their measured conductivities, but Cr₂O₃ at 3.4 times.", "The strongest bonds set the cubic forces' share, which says little of a loosely held atom.", "The carriers' medians are weighted by the heat that each mode carries, and that of the free path needn't be the product of the other two. These medians follow whichever modes still carry the heat, so more scattering can raise them.", "Branches are counted from the lowest at each wavevector.", "The phonons' mesh has 225 wavevectors, and a listed mode's share of the heat is that of all its equivalent wavevectors together. The modes nearest Γ also stand for the longer waves that the mesh misses, so their shares, and those of the lowest frequencies, depend on the mesh.", "Tunnelling between branches is in the conductivity, and is left out of the shares of the heat and of the medians.", "The 4f levels of Er, which scatter phonons and hold heat in a real crystal, are left out.", "An element's sites are numbered in the order in which the structure lists them.", "The heat capacity and the diffusivity too are the vibrations' alone.", "Wavevectors q are in the reciprocal axes of the conventional cell.", "Our tests of these vibrations against measurement had no crystal with a partly filled 4f shell in the core.", "The remaining notes are on the crystal's structure and ground state.", "Er is calculated as trivalent, with its 4f electrons held in the core, so their moment and levels are left out. Its PAW file is pslibrary's, regenerated with an added f projector that was set by agreement with VASP.", "r²SCAN can choose the wrong magnetic order, or give one to a crystal that really has none."], "caution": "The crystal's structure or ground state is in some doubt; see the notes after the results.", "values": {"conductivity_W_per_m_K": 1.7, "conductivity_by_axis_W_per_m_K": {"a": 1.3, "b": 1.3, "c": 2.4}, "isotopically_pure_conductivity_W_per_m_K": 1.7, "conductivity_in_100_nm_grains_W_per_m_K": 1.2, "conductivity_by_axis_within_one_100_nm_grain_W_per_m_K": {"a": 0.98, "b": 0.98, "c": 1.6}, "frequency_below_which_heat_is_carried_in_100_nm_grains_cm-1": {"50%": 43, "90%": 109}, "percent_of_heat_by_the_lowest_three_branches_in_100_nm_grains": 67, "lattice_thermal_diffusivity_mm2_per_s": 0.88, "isochoric_heat_capacity_MJ_per_m3_K": 1.91, "heat_carriers": {"median_free_path_nm": 39, "median_speed_km_per_s": 2.2, "median_lifetime_ps": 14, "percent_of_heat_capacity_that_carries_half_the_heat": 0.43}, "frequency_below_which_heat_is_carried_cm-1": {"50%": 35, "90%": 86}, "percent_of_heat_by_frequency_cm-1": {"0 to 40": 58, "40 to 60": 21, "60 to 80": 8, "80 to 100": 4, "100 to 120": 2, "120 to 140": 1, "over 140": 4}, "percent_of_heat_by_branch": {"1": 28, "2": 25, "3": 24, "4": 5, "5": 1, "6": 1, "7 to 72": 17}, "modes_that_carry_the_most_heat": [{"branch": 3, "at": "q = (0, 0, 1/9)", "equivalent_wavevectors": 2, "frequency_cm-1": 28, "speed_km_per_s": 4.5, "lifetime_ps": 66, "percent_of_heat": 10.0}, {"branch": 1, "at": "q = (1/5, 0, 1/9)", "equivalent_wavevectors": 12, "frequency_cm-1": 24, "speed_km_per_s": 2.2, "lifetime_ps": 31, "percent_of_heat": 7.7}, {"branch": 3, "at": "q = (1/5, 0, 1/9)", "equivalent_wavevectors": 12, "frequency_cm-1": 43, "speed_km_per_s": 3.2, "lifetime_ps": 13, "percent_of_heat": 6.4}, {"branch": 3, "at": "q = (1/5, 0, 0)", "equivalent_wavevectors": 6, "frequency_cm-1": 34, "speed_km_per_s": 3.5, "lifetime_ps": 16, "percent_of_heat": 5.9}, {"branch": 2, "at": "q = (1/5, 0, 0)", "equivalent_wavevectors": 6, "frequency_cm-1": 21, "speed_km_per_s": 2.5, "lifetime_ps": 29, "percent_of_heat": 5.8}, {"branch": 2, "at": "q = (1/5, 0, 1/9)", "equivalent_wavevectors": 12, "frequency_cm-1": 26, "speed_km_per_s": 2.4, "lifetime_ps": 18, "percent_of_heat": 5.0}, {"branch": 1, "at": "q = (1/5, 0, 0)", "equivalent_wavevectors": 6, "frequency_cm-1": 21, "speed_km_per_s": 2.4, "lifetime_ps": 28, "percent_of_heat": 4.9}, {"branch": 1, "at": "q = (1/5, 0, 2/9)", "equivalent_wavevectors": 12, "frequency_cm-1": 35, "speed_km_per_s": 2.2, "lifetime_ps": 17, "percent_of_heat": 3.3}], "heat_capacity_weighted_anharmonic_linewidth_percent_of_frequency": 2.2, "cubic_forces_at_classical_thermal_displacements_percent_of_harmonic": 18, "four_phonon_percent_of_heat_carrying_phonons_scattering": 5, "tunnelling_percent_of_conductivity": 12}, "structure": {"cell": {"a": 9.484, "c": 6.123}, "sites": [["Er", "6c", 0.1559, 0.3766, 0], ["Ni", "2a", 0, 0, 0.3358], ["Ga", "2b", "1/3", "2/3", 0.4273], ["S", "2b", "1/3", "2/3", 0.7933], ["S", "6c", 0.087, 0.567, 0.2671], ["S", "6c", 0.1027, 0.2336, 0.5962]], "relaxed_in": "r²SCAN", "starting_structure": "a calculated one from the Materials Project"}, "ground_state": {"method": "r²SCAN", "program": "our DFT code", "energy_above_hull_meV_per_atom": 14, "magnetic_order_without_4f_moments": "antiferromagnetic"}, "notes_on_the_results": {"notes": ["The conductivity would be 5% higher without four-phonon scattering, and unchanged in the relaxation-time approximation.", "Our own correction for the longest sound waves, which phono3py's mesh samples poorly, gives 17% of the conductivity.", "The grains' walls are taken to scatter every phonon. The conductivity in grains includes 0.20 W/(m K) of tunnelling, which was calculated again with the walls' scattering added to the modes' widths. The values by axis within one grain include tunnelling.", "Tunnelling isn't calculated again for the mean values without four-phonon scattering and with one isotope of each element, but is held at 0.20 W/(m K).", "By the fitted force constants, the lowest optical mode at Γ is 47 cm⁻¹, moving the atoms mostly perpendicular to c, with 90% of its kinetic energy on Er; and the lowest mode of the waves that double the cell, at M, is 41 cm⁻¹, moving the atoms mostly perpendicular to c, with 76% of its kinetic energy on Er and 17% on S (10% on S2). A mode can be low because its atoms are heavy, so these shares needn't show which atom is held most loosely.", "A separate calculation of its harmonic spectrum, by frozen waves, found no imaginary mode at its own wavevectors.", "The remaining notes are on the crystal's structure and ground state.", "Without a U, the gap in r²SCAN of a compound with moments on an open d shell can be several times too narrow."]}, "run_times": {"this_property": ["Drawing of randomly displaced supercells: 2 s on 4 vCPUs (AMD EPYC).", "Our DFT code, r²SCAN single point, 62 runs (spin-polarised): from 26 s (72 atoms, 6 k-points) to 2.7 min (120 atoms, 12 k-points) on 16 vCPUs (AMD EPYC), summing to 57 min.", "Our DFT code, PBEsol+U single point (24 atoms, 36 k-points, spin-polarised): 84 s on 4 vCPUs (AMD EPYC).", "Our DFT code, PBEsol+U single point (24 atoms, 96 k-points, spin-polarised): 47 s on 16 vCPUs (AMD EPYC).", "Our DFT code, PBEsol+U relaxation (24 atoms, 36 k-points, spin-polarised, 8 steps): 3.0 min on 16 vCPUs (AMD EPYC).", "Our DFT code, PBEsol+U single point with band energies, 3 runs (24 atoms, 96 k-points, spin-polarised): from 53 s (bands at 9 k-points) to 91 s (bands at 59 k-points) on 16 vCPUs (AMD EPYC), summing to 3.6 min.", "Our DFT code, PBEsol+U DFPT permittivity and Born charges with their ground state (24 atoms, 45 k-points, 288-point k-mesh for the field's response in a reduced basis, spin-polarised): 6.5 min on 32 vCPUs (Intel Xeon).", "phono3py and FourPhonon, phonon Boltzmann transport with three-phonon scattering and randomly sampled four-phonon processes, after a fit of force constants to given forces (24 atoms, 225 three-phonon q-points): 3.2 min on 16 vCPUs (AMD EPYC).", "Together these used 22 vCPU-hours."]}}